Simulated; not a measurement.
{"formula": "CaTa2O6", "space_group": "Pm-3", "property": "refractive index and optical absorption", "method": {"name": "r²SCAN by independent particles, moved to HSE06's gap, without excitons, local fields, phonons or spin–orbit coupling", "program": "dft", "known_error": "In our tests on 54 crystals with direct gaps over 1.2 eV, it missed the refractive index measured below the gap by 3% on average, while Abbe numbers were about a quarter too high, and absorption near the edge was often only half the measured."}, "notes": ["The onsets share the error of HSE06's gap. In our tests on 25 oxides of early transition metals to which it gave 2 to 4 eV, HSE06 missed the measured gap, mostly an edge of absorption, by 0.4 eV on average, and was usually too wide.", "The remaining notes are on the crystal's structure and ground state.", "A real form can lie above another if it is made at high pressure or temperature. DFT can also misrank two forms, as r²SCAN puts rutile above anatase, and hcp Co above bcc.", "The gap in r²SCAN is typically 20 to 30% too narrow, by our tests.", "With spin–orbit coupling a gap in r²SCAN is usually too narrow, so it needn't be nearer the real one than the gap without."], "caution": "Some of these results are doubtful; see the notes after them.", "values": {"refractive_index_at_long_wavelengths": 2.1, "electronic_permittivity": 4.43, "refractive_index_at_589_nm": 2.17, "abbe_number": 24, "onset_of_direct_absorption_at_1_per_μm_eV": 4.17, "onset_above_band_gap_eV": 0.18, "onset_of_direct_absorption_at_10_per_μm_eV": 4.7, "direct_absorption_at_589_nm_per_μm": 0, "efficiency_of_an_ideal_solar_cell_0.5_μm_thick_by_direct_absorption_percent": 0.0}, "structure": {"cell": {"a": 7.781}, "sites": [["Ca", "1a", 0, 0, 0], ["Ca", "3c", 0, 0.5, 0.5], ["Ta", "8i", 0.2508, 0.2508, 0.2508], ["O", "12j", 0, 0.2226, 0.2747], ["O", "12k", 0.5, 0.2895, 0.2173]], "relaxed_in": "r²SCAN", "starting_structure": "a calculated one from the Materials Project"}, "ground_state": {"method": "r²SCAN", "program": "dft", "energy_above_hull_meV_per_atom": 87, "magnetic_order": "none"}, "notes_on_the_results": {"notes": ["Every transition is moved up by 0.99 eV, which makes the least direct gap 3.99 eV, as in HSE06. That is also its band gap.", "The transition across r²SCAN's least direct gap, at Γ, is weak: its Kane energy 2|p|²/m is 0.16 eV, as a mean over polarisations. Several states lie at each end, and the Kane energy is summed over those at one end. The first transition at that point whose mean Kane energy is 1 eV or more lies 0.57 eV higher.", "Up to 11 eV, the mean ε₂, smoothed, has a peak of 6.5 at 7.3 eV.", "Spin–orbit coupling, which is left out, narrows the least direct gap by 0.12 eV, and may move the onsets by as much.", "The remaining notes are on the crystal's structure and ground state.", "The crystal lies 87 meV per atom above another structure of this formula, a measured one (COD 9012587) in space group Pnma.", "The ground state's band edges weren't searched for again with spin–orbit coupling, so its gap with that may be too wide."]}, "run_times": {"this_property": ["HSE06 single point (36 atoms, 3×3×3 k-mesh): 25 s on 16 vCPUs (AMD EPYC).", "r²SCAN single point with independent-particle optics, 2 runs (36 atoms, 54 k-points): 24 s (1 k-point for the optics, 115 empty bands) and 11 min (163 empty bands) on 4 vCPUs (AMD EPYC).", "Together these used 53 vCPU-minutes."]}}